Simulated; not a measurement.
{"formula": "VFe", "space_group": "Pm-3m", "property": "plasma frequency and Fermi velocity", "method": {"name": "r²SCAN", "program": "The DFT code and BoltzTraP2 26.3.1", "known_error": "In our tests on 28 metals, its plasma frequencies missed the measured ones by 13% in the median and were mostly too high, most of all in the magnets Fe and FeSn, at 1.7 and 2.6 times the measured."}, "notes": ["BoltzTraP2 interpolated the bands from 11968 irreducible k-points. The sums over the Fermi surface are at 300 K, without spin–orbit coupling. The plasma frequency is Drude's, unscreened. All electrons are taken to have one mean free path λ, which isn't calculated. Correlations that make electrons heavier are left out.", "These are the figures of the magnetic order that is given, and can change much with that order.", "The remaining notes are on the crystal's structure and ground state.", "r²SCAN puts the magnetic metals Cr, Fe and Co too low in energy beside many of their compounds, so one that has been made can seem unstable, most of all where that element is among its competing phases.", "r²SCAN can give a metal moments that are too large, or that the real one lacks, and can choose the wrong order."], "caution": "The crystal's structure or ground state is in some doubt; see the notes after the results.", "structure": {"cell": {"a": 2.935}, "sites": [["V", "1a", 0, 0, 0], ["Fe", "1b", 0.5, 0.5, 0.5]], "relaxed_in": "r²SCAN", "starting_structure": "a measured one from the Crystallography Open Database"}, "values": {"plasma_frequency_eV": 5.72, "rms_fermi_velocity_1e5_m_per_s": 4.3, "resistivity_times_mean_free_path_1e-16_ohm_m2": 6.8, "spin_polarisation_of_current_percent": 21}, "ground_state": {"method": "r²SCAN", "program": "dft", "energy_above_hull_meV_per_atom": 55, "magnetic_order": "ferrimagnetic"}, "notes_on_the_results": {"notes": ["The mean plasma frequency is 4.46 eV for the majority spin and 3.59 eV for the minority spin, which add in squares. In these sums the two spins have 0.55 and 0.31 states per eV and atom, with root-mean-square velocities of 4.19 and 4.48 × 10⁵ m/s. With one relaxation time, the current's spin polarisation is 21%, in favour of the majority spin.", "The remaining notes are on the crystal's structure and ground state.", "Learned potentials relaxed some other structures of this formula and put them higher, and DFT didn't calculate them, so one may still be lower."]}, "run_times": {"this_property": ["r²SCAN single point with band energies, 19 runs (2 atoms, 8,788 k-points, spin-polarised): from 10 s (bands at 110 k-points) to 22 s (bands at 1,710 k-points) on 4 vCPUs (AMD EPYC), summing to 4.8 min.", "BoltzTraP2, band interpolation and Boltzmann transport, 4 runs (2 atoms, 7 bands): from 9 s (110 irreducible k-points) to 54 s (1,632 irreducible k-points) on 4 vCPUs (AMD EPYC), summing to 90 s.", "BoltzTraP2, band interpolation and Boltzmann transport, 2 runs (2 atoms, 7 bands): 3.5 min (4,324 irreducible k-points) and 26 min (11,968 irreducible k-points) on 32 vCPUs.", "Together these used 16 vCPU-hours."]}}